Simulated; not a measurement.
{"material": "amorphous Ta₇₉Si₁₂La₉ oxide", "nominal_atomic_percent": {"La": 2.69, "O": 70.15, "Si": 3.58, "Ta": 23.58}, "how_its_cells_were_made": "The learned potential PET-MAD-S 1.6 cooled 6 melts of about 99 atoms (starting temperature 3800 to 4500 K) at 84 to 98 K/ps, with its pressure corrected to DFT's, to 45% of their starting temperature, and then to 300 K in a few ps. VASP, in r²SCAN+rVV10 without spin, then relaxed each glass's atoms and volume at 0 K. Springs kept the hot anions from pairing. So fast a quench leaves more disorder than a real glass has, and the composition may really crystallise or unmix.", "cells": 6, "density": {"method": "The volume that VASP's r²SCAN+rVV10 gave after the learned potential's quench.", "known_error": "It was 4% from the measured density (root mean square) in 45 oxide glasses and dense films.", "g_per_cm3": 6.81}, "thermal_conductivity": {"method": "Calculated by the harmonic theory of Allen and Feldman, in r²SCAN+rVV10 without spin, by our plane-wave PAW DFT code. That relaxed each cell's atoms again at its volume, to 0.003 eV/Å, and found its force constants by perturbation theory, at 500 eV and Γ. They were interpolated to 4×4×4 wavevectors, with the long-ranged forces of the Born charges. A mode's diffusivity sums its couplings to the others by the heat flux, and we gave that sum's delta function a Gaussian's standard deviation of 1.1 to 1.2 meV, which is four spacings of the lower half of the modes. The modes have Bose–Einstein statistics, and the structure is frozen at every temperature. Anharmonicity, the long free paths of sound waves, any electrons' heat and a film's interfaces are left out.", "known_error": "It usually reads low, and it failed its check on films. For about 55 bulk oxide glasses at room temperature, it gave a median 0.8 of the measured value, and 0.65 to 1.1 for eight in ten. About a quarter of those were measured as diffusivities, which we multiplied by our own heat capacities. For 19 oxide and nitride films the median was 0.8 too, but that range was 0.5 to 1.6, and it predicted the changes between one laboratory's films no better than assuming none. In–Zn and In–Ga–Zn oxides read 0.45 to 0.75, and no oxide of Hf or Zr could be checked. Other temperatures are nearly unchecked, and the cold values can be much lower still, as Si₃N₄'s was at 100 K.", "numerical_tests": "In tests on three to fourteen oxide cells each, other k-points, a higher cutoff or HSE06 moved the value at 300 K by under 2%. Twice the atoms moved Al₂O₃'s by 2%, and SiO₂'s by −1 ± 8%. VASP's force constants, with our own sum, agreed within 3% in two cells.", "at_300_k_w_per_m_k": 0.651, "its_standard_error_over_the_cells": 0.01, "by_cell_at_300_k_w_per_m_k": {"1": 0.696, "2": 0.621, "3": 0.618, "4": 0.624, "5": 0.689, "6": 0.66}, "thermal_diffusivity_at_300_k_mm2_per_s": 0.309, "by_temperature_w_per_m_k": {"100 K": 0.349, "150 K": 0.464, "200 K": 0.546, "250 K": 0.606, "300 K": 0.651, "400 K": 0.712, "500 K": 0.748, "600 K": 0.77}}, "minimum_thermal_conductivity": {"method": "Cahill and Pohl's formula, for comparison, with the speeds of sound from Voigt's averages of VASP's r²SCAN+rVV10 elastic constants. For those a learned potential proposed how the ions follow a strain.", "known_error": "For about 75 oxides and nitrides, the value at 300 K was a median 1.0 times the measured one, and 0.7 to 1.6 for eight in ten. Such cells' Young's moduli average about a fifth under the measured ones, so the speeds are probably a tenth low.", "longitudinal_and_transverse_speeds_km_per_s": [3.92, 2.25], "at_300_k_w_per_m_k": 0.74, "at_high_temperature_w_per_m_k": 0.79}, "thermodynamics": {"method": "Our harmonic sums over the same r²SCAN+rVV10 modes of our DFT code, at constant volume.", "known_error": "They weren't checked against measurements. They leave out anharmonicity, expansion, the glass transition and the configurational entropy.", "heat_capacity_j_per_g_k": {"100 K": 0.136, "150 K": 0.198, "200 K": 0.245, "250 K": 0.282, "300 K": 0.309, "400 K": 0.347, "500 K": 0.37, "600 K": 0.385}, "vibrational_entropy_at_300_k_j_per_k_and_mole_of_atoms": 20.2, "zero_point_energy_mev_per_atom": 73.8}, "vibrations": {"method": "Our sums over the same harmonic r²SCAN+rVV10 modes and Allen–Feldman diffusivities of our DFT code, with the cells pooled. A participation ratio is 1 where all atoms share a mode's energy equally.", "known_error": "They weren't checked against measurements. In four cells of various glasses, VASP's wavenumbers agreed within about 5 cm⁻¹ (root mean square). So small a cell describes the lowest band poorly, and overstates a localised mode's participation ratio.", "columns": ["per cent of the modes", "their mean diffusivity in mm²/s", "per cent of the conductivity at 300 K", "their mean participation ratio at Γ", "per cent of the infrared intensity at Γ, by the Born charges of every cell"], "by_wavenumber_per_cm": {"0 to 100": [11.5, 0.501, 25.3, 0.25, 0.8], "100 to 200": [17.4, 0.338, 25.0, 0.35, 4.5], "200 to 300": [15.8, 0.293, 18.1, 0.39, 11.9], "300 to 400": [13.9, 0.274, 13.5, 0.35, 12.1], "400 to 500": [10.8, 0.181, 6.1, 0.24, 9.6], "500 to 600": [7.3, 0.164, 3.1, 0.16, 12.4], "600 to 700": [7.9, 0.232, 3.8, 0.18, 22.8], "700 to 800": [4.4, 0.308, 2.3, 0.17, 10.9], "800 to 900": [4.1, 0.321, 1.7, 0.19, 7.6], "900 to 1000": [4.3, 0.185, 0.8, 0.15, 3.9], "1000 to 1100": [2.5, 0.117, 0.2, 0.09, 3.0], "1100 to 1200": [0.2, 0.044, 0.0, 0.03, 0.4]}}, "dielectric_response": {"method": "Perturbation theory in r²SCAN+rVV10 by our DFT code, on a shifted 2×2×2 mesh, with the ions' part from the harmonic modes at Γ. One soft mode can dominate that part in a cell, so these are medians over every cell.", "known_error": "These weren't themselves checked against measurements. In 356 oxide cells both constants were a median 2% above those of a method in VASP, whose static constant erred by about 25% against measured oxides. That one was 1.6 to 1.8 times too high for five of nine films with much La or Zr, and only 0.4 to 0.6 of the four highest measured constants, those of Nb₂O₅, SrTa₂O₆, LaLuO₃ and a bismuth borate.", "electronic_dielectric_constant": 3.95, "static_dielectric_constant": 17.5, "mean_born_charges_e": {"La": 4.38, "O": -2.41, "Si": 3.93, "Ta": 6.04}}, "run_times": ["r²SCAN+rVV10 relaxation, perturbation theory with a field and Allen–Feldman sums in our DFT code, 6 runs (97 to 101 atoms): 560 to 642 s each on 16 vCPUs (AMD EPYC)."]}